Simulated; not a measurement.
{"formula": "Zr3FeGa3Ge2", "space_group": "P-62m", "property": "magnetic ground state among collinear orders", "method": {"name": "r²SCAN", "program": "dft", "known_error": "On metals of V to Ni other than oxides and halides in our tests, it told rightly whether a magnet has a net moment or is an antiferromagnet in 82 of 96, made strong magnets' net moments 14% too large on average, and gave moments to 13 of 22 that have no magnetic order. Its competing phases and elements may have used any of our builds. Put on one zero, their energies agreed within 0.13 meV per atom in nine of ten, but about one magnetic run in fifty ended in another state."}, "notes": ["The moments are spins alone, and a site's is that within a sphere whose radius is about 0.4 of its atom's shortest bond.", "r²SCAN puts the magnetic metals Cr, Fe and Co too low in energy beside many of their compounds, so one that has been made can seem unstable, most of all where that element is among its competing phases.", "Plain r²SCAN's moments in the antiferromagnetic metals that we tested were about right where the measured ones are large, but 1 to 2 μB too high where those are about 2 μB or less. Plain r²SCAN also gives moments, small or large, to many metals that have no magnetic order."], "caution": "Some of these results are doubtful; see the notes after them.", "values": {"magnetic_order": "antiferromagnetic", "kind_of_order_is_decided_in_this_method": true, "net_moment_μB_per_formula_unit": 0.0, "site_moments_μB": {"Zr": [0.08, -0.08], "Fe": [1.38, -1.38]}, "list_of_orders": [{"order": "spins opposed in half of the Fe–Fe pairs at 3.93 Å and 2/3 at 6.69 Å", "energy_meV_per_magnetic_atom": -29}, {"order": "spins opposed in half of the Fe–Fe pairs at 3.93 Å and 1/3 at 6.69 Å", "energy_meV_per_magnetic_atom": -29}, {"order": "spins opposed in all of the Fe–Fe pairs at 3.93 Å and 1/3 at 6.69 Å", "energy_meV_per_magnetic_atom": -26}, {"order": "spins opposed in none of the Fe–Fe pairs at 3.93 Å and 2/3 at 6.69 Å", "energy_meV_per_magnetic_atom": -21}, {"order": "the ground state's order (spins opposed in all of the Fe–Fe pairs at 3.93 Å and none at 6.69 Å)", "energy_meV_per_magnetic_atom": -19.5}, {"order": "parallel spins", "energy_meV_per_magnetic_atom": 0}]}, "structure": {"cell": {"a": 6.707, "c": 3.913}, "sites": [["Zr", "3f", 0.3893, 0, 0], ["Fe", "1a", 0, 0, 0], ["Ga", "3g", 0.7638, 0, 0.5], ["Ge", "2d", "1/3", "2/3", 0.5]], "relaxed_in": "r²SCAN", "starting_structure": "a calculated one from the Alexandria database"}, "ground_state": {"method": "r²SCAN", "program": "dft", "energy_above_hull_meV_per_atom": 110}, "notes_on_the_results": {"notes": ["By their coarse meshes of k-points, the list's energies can be several meV off.", "Spins are opposed in all of the Fe–Fe pairs at 3.91 Å. The spins form alternating (001) layers, 3.9 Å apart.", "This is the lowest state found from 12 collinear starts. The list's distances and energies, per Fe, are from rougher runs with fewer k-points, on the structure relaxed from parallel spins. With the two compared states relaxed and with the full k-points, this state lies 38 meV per Fe below parallel spins. The order that is lowest in the list ends 0.7 meV per Fe above this one. The list leaves out further states, from −19.2 up.", "By our own fit to the orders' energies, the couplings compete. So a non-collinear order, which this search leaves out, may be lower."]}}